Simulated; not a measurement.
{"kind": "a ferroelectric domain wall's energy and its barrier to moving", "material": "LiI", "phase": "wurtzite (P6₃mc), whose non-polar parent has flat hexagonal layers. That phase is assumed, and needn't be the stable one, nor switch in practice", "condition": "a bulk crystal strained across its polar axis, by −3% in both directions, with c relaxed, as in a film", "wall": "180° wall on (21-30), an IDB* with a kink every 2½ cells, whose step moves those kinks", "method": "Plane-wave PAW DFT at 0 K, with no applied field and no zero-point energy, in our DFT code, whose builds are named with the runs below. The main method is r²SCAN+rVV10, on whose forces the structures were relaxed. The periodic cell has 108 sites and two walls, and is 39 Å long. Its first two vectors are the single domain's, and its third was free, under that domain's own stress, so that the energies are enthalpies. The two domains were joined at a plane and relaxed, from 3 starts. The learned potential PET-MAD then relaxed 15 shaken or shifted copies of one wall, and DFT tried 1 of the other forms that it found. The step is a climbing elastic band of 9 images, on which one wall moves by 1.43 Å to its next like place, everywhere at once. PET-MAD relaxed 4 starting paths, and DFT 1 of them, with steps that the potential proposed. All that was done again in r²SCAN and PBEsol, each from its own relaxed crystal. The values in LDA and HSE06 are single points on the main method's structures, stretched to each one's own lattice, which tend to agree better than separate relaxations would. Our DFT code's energies are on a 3×2×1 k-mesh through Γ, where the relaxations had it shifted, at a cutoff of 390 eV (300 in HSE06). Its search for lower electronic states was on for each of those points, which were closed shells, without spin. A real wall moves far more easily, by small nuclei and with the help of heat.", "numerical_checks": "In a few early wurtzites and PbTiO₃, VASP's wall energies and barriers on the same structures lay within 3% of these. In 19 walls a search three times as wide changed no energy by over 0.1%, and lowered no barrier by over 3.4 mJ/m² (7%). In short cells of 17 wurtzites and PbTiO₃ the RPA's wall energies lay 3 to 14% over r²SCAN's, and its barriers within 9%. In AgI, CuI and CuBr its energies were 25 to 290% higher, and its barriers up to 41%. In nine fluorites its energies lay within 3%, but for the Pbca wall's, which were about 10 mJ/m² (35 to 71%) lower, and its barriers were up to 54% higher. In longer cells GaN's values moved by under 1%, and the energy and barrier of PbTiO₃'s 90° wall by 1.5 and 11%.", "series": ["The 180° wall on (21-30), an IDB* with a kink every 2½ cells, whose step moves those kinks, in bulk LiI that is strained across its polar axis, changing the biaxial strain"], "lab_check": "No measured barrier or binding energy was found, nor any directly measured wall energy, so those are unchecked. The main method met five of six marks on walls' structure and gap, which were set beforehand. At GaN's (10-10) wall one domain's Ga layers lie 7.5 pm along c from the other's N layers, against a measured 8 ± 1 (7% less), and the wall expands by 4.7 pm, against 0 ± 4, which is the miss (1.7% of the planes' spacing; Labat et al., doi:10.1021/acsnano.5b03857). That plane is lower than (11-20), as is seen. The gap there is unchanged within 0.4%, where luminescence suggests a fall of 0.55% (arXiv:1607.04036). That met its mark only barely, so small changes of a gap shouldn't be trusted. In GaN with 31% Sc, the steps between facing columns are 2% larger for the metals, and 15% smaller for N, than those imaged in a film that its authors modelled at that share (arXiv:2312.08645).", "wall_energy_mJ_per_m2": {"r²SCAN+rVV10": 42.5, "r²SCAN": 35.6, "PBEsol": 35.3, "LDA": 44.5, "HSE06": 32.8}, "barrier_to_one_step_mJ_per_m2": {"r²SCAN+rVV10": 29.1, "r²SCAN": 26.1, "PBEsol": 27.1, "LDA": 32.6, "HSE06": 24.0}, "agreement": "The methods agree on the sign of the wall's energy, and span 26% of the largest value. The methods agree on the sign of the barrier, and span 26% of the largest value.", "frame": "The wall lies in the xy plane, with the domain A above it and B below, and a step moves it upwards, so that B grows. From the non-polar parent, A's cations are shifted against its anions towards +x, and B's towards −x, and at a 90° wall both towards +z as well. A row is a line of atoms along x.", "in_r²SCAN+rVV10": {"single_domain": {"lattice_Å": {"a": 4.368, "c": 7.507}, "tensile_stress_GPa": {"a": -0.9, "c": 0.0}, "change_of_polarisation_as_the_wall_passes_by_Berry_phases_µC_per_cm2": 49.9}, "expansion_across_the_wall_pm": 7, "offset_of_A's_cation_lattice_from_B's_along_x_and_y_pm": [169, -1], "rows_across_the_wall": {"columns": "element, height above the wall (Å), shift along x (Å) from the middle of its three anions in the basal plane and the two along c", "rows": ["Li -8.1 -1.014", "Li -7.6 -1.014", "Li -6.7 -1.013", "Li -6.2 -1.019", "Li -5.2 -1.016", "Li -4.8 -1.021", "Li -3.8 -1.006", "Li -3.3 -1.008", "Li -2.4 -0.999", "Li -1.9 -0.969", "Li -1.0 -0.950", "Li -0.5 -0.957", "Li 0.5 0.958", "Li 1.0 0.950", "Li 1.9 0.968", "Li 2.4 0.999", "Li 3.3 1.009", "Li 3.8 1.006", "Li 4.8 1.020", "Li 5.2 1.017", "Li 6.2 1.019", "Li 6.7 1.013", "Li 7.6 1.015", "Li 8.1 1.013"]}, "bonds_and_charges": {"about": "An ion's neighbours are the counter-ions within 1.27 times the mean of its three shortest bonds.", "in_a_domain": {"Li": {"ions_by_number_of_neighbours": {"4": 2}, "shortest_mean_longest_bond_Å": [2.717, 2.723, 2.737], "least_and_most_Bader_charge": [0.89, 0.89]}, "I": {"least_and_most_Bader_charge": [-0.89, -0.89]}}, "within_2.9_Å_of_the_wall": {"Li": {"ions_by_number_of_neighbours": {"4": 8}, "shortest_mean_longest_bond_Å": [2.696, 2.72, 2.754], "least_and_most_Bader_charge": [0.89, 0.89]}, "I": {"least_and_most_Bader_charge": [-0.89, -0.89]}}, "the_same_at_the_top_of_the_step": {"Li": {"ions_by_number_of_neighbours": {"3": 1, "4": 7}, "shortest_mean_longest_bond_Å": [2.647, 2.712, 2.785], "least_and_most_Bader_charge": [0.89, 0.89]}, "I": {"least_and_most_Bader_charge": [-0.89, -0.88]}}}, "step": {"wall's_area_in_the_cell_Å2": 86.8, "images'_energies_meV": [0, 26, 114, 157, 100, 50, 99, 157, 122, 28, 0], "share_of_the_step's_dipole_by_formal_charges": [0.0, 0.04, 0.15, 0.27, 0.42, 0.5, 0.58, 0.72, 0.84, 0.96, 1.0], "furthest_move": "Li, by 1.70 Å", "order": "The cell's 2 moving rows go one after another.", "field_that_would_tilt_every_image_below_the_start_to_first_order_MV_per_cm": 20.0}}, "in_r²SCAN": {"lattice_Å": {"a": 4.409, "c": 7.559}, "tensile_stress_GPa": {"a": -0.9, "c": 0.0}, "change_of_polarisation_as_the_wall_passes_by_Berry_phases_µC_per_cm2": 48.6}, "in_PBEsol": {"lattice_Å": {"a": 4.36, "c": 7.479}, "tensile_stress_GPa": {"a": -0.8, "c": 0.0}, "change_of_polarisation_as_the_wall_passes_by_Berry_phases_µC_per_cm2": 49.8}, "band_edges": {"about": "On the k-mesh, with the potentials lined up in the middles of the domains.", "r²SCAN+rVV10": {"gap_of_a_single_domain_eV": 4.997, "gap_of_the_cell_with_walls_eV": 5.001, "shifts_of_its_valence_and_conduction_edges_eV": [0.01, 0.01]}, "HSE06": {"gap_of_a_single_domain_eV": 5.386, "gap_of_the_cell_with_walls_eV": 5.391, "shifts_of_its_valence_and_conduction_edges_eV": [0.01, 0.01]}}, "structure_in_r²SCAN+rVV10": {"about": "The atoms within 5.5 Å of the plane where the domains were joined, in Å.", "cell": [[7.507, 0.0, 0.0], [0.0, 11.556, 0.0], [-0.002, 4.109, 38.74]], "atoms": ["Li -0.780 7.455 -5.273", "I 3.988 7.420 -5.280", "Li 2.966 9.894 -4.812", "I 0.227 9.928 -4.765", "Li -0.770 3.339 -3.829", "I 4.003 3.295 -3.876", "Li 2.983 5.755 -3.373", "I 0.248 5.809 -3.369", "Li -0.775 10.765 -2.366", "I 3.996 10.703 -2.431", "Li 2.947 1.608 -2.048", "I 0.201 1.689 -1.912", "Li -0.791 6.688 -1.030", "I 3.965 6.564 -0.981", "Li 2.956 9.030 -0.575", "I 0.208 9.125 -0.452", "Li 0.926 2.525 0.579", "I 3.673 2.430 0.455", "Li 4.671 4.867 1.031", "I -0.085 4.991 0.982", "Li 0.932 9.947 2.050", "I 3.679 9.866 1.916", "Li 4.656 0.790 2.369", "I -0.115 0.852 2.435", "Li 0.897 5.800 3.374", "I 3.632 5.746 3.370", "Li 4.649 8.216 3.834", "I -0.123 8.260 3.878", "Li 0.914 1.660 4.817", "I 3.653 1.627 4.768", "Li 4.661 4.101 5.274", "I -0.107 4.135 5.280"]}, "run_times": ["r²SCAN+rVV10 relaxation of the unit cell in our DFT code, with starts or steps proposed by the learned potential PET-MAD, and its Berry phases, 2 runs (4 atoms): 23 to 27 s each on 8 vCPUs (AMD EPYC).", "r²SCAN+rVV10 relaxations and elastic bands of a clean wall in our DFT code, with starts or steps proposed by the learned potential PET-MAD (108 atoms): 2,304 s on 16 vCPUs (AMD EPYC 9755).", "r²SCAN+rVV10 single points in our DFT code, with a search for lower electronic states (108 atoms): 359 s on 16 vCPUs (Intel Xeon Platinum 8259CL).", "LDA relaxation of the unit cell in our DFT code, with starts or steps proposed by the learned potential PET-MAD, and its Berry phases, 2 runs (4 atoms): 21 to 56 s each on 8 vCPUs (AMD EPYC, Intel Xeon).", "LDA single points in our DFT code, with a search for lower electronic states (108 atoms): 127 s on 16 vCPUs (AMD EPYC 9755).", "HSE06 relaxation of the unit cell in our DFT code, with starts or steps proposed by the learned potential PET-MAD, 2 runs (4 atoms): 25 to 31 s each on 8 vCPUs (AMD EPYC).", "HSE06 single points in our DFT code, with a search for lower electronic states (108 atoms): 1,648 s on 16 vCPUs (Intel Xeon).", "r²SCAN relaxation of the unit cell in our DFT code, with starts or steps proposed by the learned potential PET-MAD, and its Berry phases, 2 runs (4 atoms): 21 to 28 s each on 8 vCPUs (AMD EPYC).", "r²SCAN relaxations and elastic bands of a clean wall in our DFT code, with starts or steps proposed by the learned potential PET-MAD (108 atoms): 2,762 s on 16 vCPUs (AMD EPYC 9755).", "r²SCAN single points in our DFT code, with a search for lower electronic states (108 atoms): 143 s on 16 vCPUs (Intel Xeon).", "PBEsol relaxation of the unit cell in our DFT code, with starts or steps proposed by the learned potential PET-MAD, and its Berry phases, 2 runs (4 atoms): 48 to 49 s each on 8 vCPUs (AMD EPYC, Intel Xeon).", "PBEsol relaxations and elastic bands of a clean wall in our DFT code, with starts or steps proposed by the learned potential PET-MAD (108 atoms): 1,332 s on 16 vCPUs (Intel Xeon).", "PBEsol single points in our DFT code, with a search for lower electronic states (108 atoms): 153 s on 16 vCPUs (AMD EPYC 9755)."]}